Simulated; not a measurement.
{"formula": "K2Ti6O13", "space_group": "C2/m", "property": "relaxed structure and ground state", "method": {"name": "revPBE", "program": "dft", "in_general": "The crystal is relaxed with density functional theory in a plane-wave PAW code, using revPBE, a GGA functional, with spin. DFT starts from a learned potential's guess (PET-MAD or PET-OMat) where that lies near the starting structure, and from the starting structure too where the guess goes far. A few collinear magnetic orders are tried wherever a moment survives, and the relaxation keeps the starting symmetry unless such an order lowers it. All this is at 0 K, for perfectly ordered crystals, without zero-point energy, spin–orbit coupling, a Hubbard U or long-range dispersion forces."}, "structure": {"cell": {"a": 15.985, "b": 3.836, "c": 9.304, "beta": 100.7}, "sites": [["K", "4i", 0.4563, 0, 0.2527], ["Ti", "4i", 0.1146, 0, 0.0963], ["Ti", "4i", 0.1726, 0, 0.4384], ["Ti", "4i", 0.231, 0, 0.7785], ["O", "2a", 0, 0, 0], ["O", "4i", 0.0806, 0, 0.2885], ["O", "4i", 0.1357, 0, 0.6126], ["O", "4i", 0.1659, 0, 0.9124], ["O", "4i", 0.2399, 0, 0.2379], ["O", "4i", 0.2966, 0, 0.5706], ["O", "4i", 0.3574, 0, 0.8897]], "relaxed_in": "revPBE", "starting_structure": "a measured one from the Crystallography Open Database", "before_relaxation": {"space_group": "C2/m", "cell": {"a": 15.582, "b": 3.82, "c": 9.112, "beta": 99.76}, "sites": [["K", "4i", 0.454, 0, 0.2474], ["Ti", "4i", 0.1142, 0, 0.098], ["Ti", "4i", 0.1716, 0, 0.4386], ["Ti", "4i", 0.2325, 0, 0.7762], ["O", "2a", 0, 0, 0], ["O", "4i", 0.0764, 0, 0.291], ["O", "4i", 0.133, 0, 0.616], ["O", "4i", 0.1677, 0, 0.917], ["O", "4i", 0.237, 0, 0.237], ["O", "4i", 0.2964, 0, 0.572], ["O", "4i", 0.3591, 0, 0.891]]}}, "values": {"volume_Å3_per_atom": 13.35, "density_g_per_cm3": 3.4, "formation_energy_eV_per_atom": -2.783, "band_gap_eV": 2.79, "least_direct_gap_eV": 2.89, "magnetic_order": "none"}, "measured": ["Measured at an unlisted temperature: a = 15.582 Å, b = 3.820 Å, c = 9.112 Å and β = 99.76° (Cid-Dresdner and Buerger, Zeitschrift für Kristallographie 117, 411, 1962; COD 9008090). The relaxed volume is 4.9% larger. In the measured cell, the relaxed fractional coordinates put every atom within 0.08 Å of its measured place."], "notes_on_the_results": {"notes": ["Relaxed K₂Ti₆O₁₃: space group C2/m, 21 atoms in the primitive cell, 13.35 Å³ per atom, 3.40 g/cm³", "Neighbours: K has 8 O at 2.74 to 3.21 Å [3 more O at 3.44 to 3.48 Å]. Ti1 and Ti2 have 6 O at 1.83 to 2.32 Å [TiO₆ octahedron, uneven bonds, angles 78 to 109°]. Ti3 has 6 O (5 at 1.76 to 2.09 and 1 at 2.36 Å) [TiO₆ octahedron, uneven bonds, angles 76 to 107°]. O1 has 2 Ti at 1.88 Å (180° apart) and 4 K at 3.21 Å. O2 and O3 have 2 Ti at 1.83 to 1.96 Å (112° apart) and 2 K at 2.74 to 2.84 Å. O4 has 2 Ti at 1.76 and 2.03 Å (168° apart) and 2 K at 2.96 Å. O5 and O6 have 4 Ti at 1.99 to 2.36 Å. O7 has 3 Ti (2 at 1.97 and 1 at 2.09 Å). The shortest Ti–Ti distance is 3.13 Å, K–Ti 3.52 Å and K–K 3.84 Å.", "Formation energy: −2.783 eV per atom, from bcc K (space group Im-3m), hcp Ti (space group P6_3/mmc) and O₂ molecules.", "Magnetism: no moments survive from a start with parallel spins.", "Band gap (revPBE): 2.79 eV, indirect, from the zone-boundary point k = (0.5, 0.5, −0.5) to Γ. The least direct gap is 2.89 eV, at the zone-boundary point k = (0.5, 0.5, 0). Here k is in the reciprocal axes of the conventional cell."]}, "run_times": {"this_calculation": ["revPBE single point, 2 runs (21 atoms): 23 s (36 k-points, spin-polarised) and 35 s (144 k-points) on 4 vCPUs (Intel Xeon).", "revPBE relaxation (21 atoms, 36 k-points, 8 steps): 28 s on 4 vCPUs (Intel Xeon).", "revPBE single point with band energies (21 atoms, 36 k-points, bands at 88 k-points): 7 s on 16 vCPUs (AMD EPYC).", "revPBE single point with band energies (21 atoms, 36 k-points, bands at 38 k-points): 16 s on 4 vCPUs (Intel Xeon).", "Together these used 8.7 vCPU-minutes."]}}